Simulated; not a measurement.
{"formula": "Cs2LiNbTe4", "space_group": "Fddd", "property": "orbital make-up of the electronic states", "method": {"name": "r²SCAN+rVV10, with Löwdin's projections of the states", "program": "our DFT code", "known_error": "In our tests on 61 crystals, our DFT code and VASP agreed within 0.05 eV on a centre and 1 point on a share nine times in ten, but another choice of orbitals often changes a share by 10 to 60% of itself, and typically moves a centre by 0.1 eV, or by 0.3 for an early metal's d and 0.7 for a metal's p."}, "notes": ["Our DFT code projects the states on free atoms' orbitals, made orthogonal by Löwdin's method, and our own script averages over energy, so counts and shares are approximate.", "A shell's centre is the mean energy of the middle 80% of its filled states, over all its element's atoms, and its marks are the means around their 10% and 90% points. Its count includes its share of the bonds, so a formally empty shell has one too.", "Energies are from the valence-band top, and states are counted down to −17 eV. A shell may have gaps between its marks, so its centre is a mean and needn't be a level. Weight in a distant band can pull a mark far out, and the centre too.", "The shares of the highest filled and the lowest empty state are means over any states that are degenerate with them. Those within 0.3 eV can differ, since a flatter band nearby can outweigh that state.", "The rest of the states lies in shells that aren't named, such as most elements' outer s, or in no orbital, as between the atoms. Most metals' empty p shells aren't projected on, so their neighbours' counts and shares take in part of that weight.", "The empty d shell of Cs isn't projected on, so the other atoms' shares take in part of that weight.", "These states are calculated without spin–orbit coupling, which would split Cs 5p and Te 5p.", "The remaining notes are on the crystal's structure and ground state.", "The gap in r²SCAN+rVV10 is typically 20 to 30% too narrow, by our tests."], "values": {"filled_shells": {"Cs 5p": {"electrons_per_atom": 6.0, "centre_eV": -8.45, "lower_mark_eV": -8.6, "upper_mark_eV": -8.3}, "Nb 4d": {"electrons_per_atom": 4.1, "centre_eV": -2.1, "lower_mark_eV": null, "upper_mark_eV": -1.5}, "Te 5s": {"electrons_per_atom": 1.8, "centre_eV": -10.2, "lower_mark_eV": -10.6, "upper_mark_eV": -8.9}, "Te 5p": {"electrons_per_atom": 4.7, "centre_eV": -1.63, "lower_mark_eV": -2.7, "upper_mark_eV": -0.4}}, "shares_within_0.3_eV_of_the_valence_band_top_percent": {"Te 5p": 95, "Nb 4d": 2, "the rest": 3}, "shares_within_0.3_eV_of_the_conduction_band_bottom_percent": {"Nb 4d": 66, "Te 5p": 25, "Te 5s": 1, "the rest": 9}, "shares_of_the_highest_filled_state_percent": {"Te 5p": 95, "Nb 4d": 3, "Te 5s": 1, "the rest": 2}, "shares_of_the_lowest_empty_state_percent": {"Nb 4d": 71, "Te 5p": 17, "the rest": 11}}, "structure": {"origin_choice": 2, "cell": {"a": 6.542, "b": 14.741, "c": 26.915}, "sites": [["Cs", "16g", 0.125, 0.125, 0.3033], ["Li", "8a", 0.125, 0.125, 0.125], ["Nb", "8b", 0.125, 0.125, 0.625], ["Te", "32h", 0.1092, 0.2733, 0.8193]], "relaxed_in": "r²SCAN+rVV10", "starting_structure": "a calculated one from the Alexandria database"}, "ground_state": {"method": "r²SCAN+rVV10", "program": "our DFT code", "energy_above_hull_meV_per_atom": 25, "magnetic_order": "none"}, "notes_on_the_results": {"notes": ["Part of Nb 4d lies far down, among the s bands, which pull its lower mark down to −5.3 eV, so that isn't given as a value.", "The highest energy at which Cs 5p holds most of the states is −8.29 eV, and the next band begins 5.20 eV above that.", "The remaining notes are on the crystal's structure and ground state.", "Another structure of this formula, one built by analogy with a form of Cs₂LiNbSe₄, in space group Fddd too but with its atoms arranged differently, lies 19 meV per atom below the crystal."]}, "run_times": {"this_property": ["Our DFT code, r²SCAN+rVV10 single point with density of states (16 atoms, 5×5×5 k-mesh, 10×10×10 k-mesh for the density of states): 2.3 min on 16 vCPUs (Intel Xeon)."]}}